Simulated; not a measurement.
{"formula": "C10H17IO5", "space_group": "P2_1", "property": "relaxed structure and formation energy", "method": {"name": "r²SCAN+rVV10", "program": "dft", "known_error": "On molecular and organic crystals with hydrogen in our tests, none with a Hubbard U, it put 14 formation energies 0.1 eV per atom below their measured enthalpies, and made volumes 5% too small, on average. Its competing phases and elements may have used any of our builds. Put on one zero, their energies agreed within 0.13 meV per atom in nine of ten, but about one magnetic run in fifty ended in another state."}, "notes": ["The values with spin–orbit coupling rest on a further run, with no atom moved. All the others leave it out.", "The hull is built from a list of measured and predicted phases of these elements, in the same method. Most of those were relaxed by a learned potential and then loosely by DFT, which in a few left the potential's cell as it was.", "The formation energy leaves out zero-point energy, which matters with so much hydrogen.", "The cohesive energy is relative to free atoms, and not to free molecules.", "An organic compound can lie far above the hull and still keep, since its bonds change only over high barriers.", "The groups are judged by their atoms' distances, and leave out bonds to metals.", "A label such as C1 counts that element's sites, in the structure's order.", "The formation energy is relative to graphite, H₂ molecules, O₂ molecules and solid I₂.", "Our list of phases has no other structure of this formula, so none was compared.", "In a crystal of molecules, the gap in r²SCAN+rVV10 was typically 35 to 45% narrower than by G₀W₀ in our tests.", "With spin–orbit coupling a gap in r²SCAN+rVV10 is usually too narrow, so it needn't be nearer the real one than the gap without."], "structure": {"cell": {"a": 8.116, "b": 10.34, "c": 8.172, "beta": 117.87}, "sites": [["C", "2a", 0.0398, 0, 0.4218], ["C", "2a", 0.0517, 0.8521, 0.2139], ["C", "2a", 0.0814, 0.3559, 0.9914], ["C", "2a", 0.1371, 0.0591, 0.3197], ["C", "2a", 0.142, 0.7211, 0.2786], ["C", "2a", 0.1784, 0.9598, 0.6173], ["C", "2a", 0.3039, 0.1446, 0.4375], ["C", "2a", 0.3067, 0.0737, 0.7152], ["C", "2a", 0.3733, 0.3646, 0.5198], ["C", "2a", 0.4389, 0.0377, 0.9118], ["H", "2a", -0.009, 0.8567, 0.648], ["H", "2a", 0.0094, 0.3257, 0.0688], ["H", "2a", 0.0367, 0.645, 0.2352], ["H", "2a", 0.0385, 0.1153, 0.2], ["H", "2a", 0.0664, 0.5634, 0.5746], ["H", "2a", 0.1349, 0.4537, 0.0344], ["H", "2a", 0.1989, 0.291, 0.0231], ["H", "2a", 0.2233, 0.7191, 0.4292], ["H", "2a", 0.235, 0.7008, 0.2193], ["H", "2a", 0.2248, 0.1596, 0.7101], ["H", "2a", 0.2672, 0.8825, 0.6092], ["H", "2a", 0.3023, 0.4576, 0.4936], ["H", "2a", 0.3637, 0.0103, 0.987], ["H", "2a", 0.4007, 0.1483, 0.3783], ["H", "2a", 0.4549, 0.3484, 0.6685], ["H", "2a", 0.4656, 0.3642, 0.4563], ["H", "2a", 0.4675, 0.4602, 0.0816], ["O", "2a", 0.0504, 0.39, 0.6883], ["O", "2a", 0.0883, 0.919, 0.7202], ["O", "2a", 0.1966, 0.9466, 0.2621], ["O", "2a", 0.2314, 0.2684, 0.4357], ["O", "2a", 0.4125, 0.0987, 0.6191], ["I", "2a", 0.3806, 0.6949, 0.9356]], "relaxed_in": "r²SCAN+rVV10", "before_relaxation": {"source": "a measured one from the Crystallography Open Database", "space_group": "P2_1", "cell": {"a": 8.312, "b": 10.391, "c": 8.313, "beta": 118.64}, "sites": [["C", "2a", 0.0416, 0, 0.4216], ["C", "2a", 0.0518, 0.8575, 0.2103], ["C", "2a", 0.081, 0.3671, 0.9915], ["C", "2a", 0.1372, 0.0616, 0.3238], ["C", "2a", 0.1386, 0.7261, 0.2666], ["C", "2a", 0.1776, 0.9585, 0.6151], ["C", "2a", 0.302, 0.1452, 0.4441], ["C", "2a", 0.3042, 0.0711, 0.7156], ["C", "2a", 0.3723, 0.3637, 0.5291], ["C", "2a", 0.4356, 0.0341, 0.9103], ["H", "2a", 0.002, 0.8735, 0.645], ["H", "2a", 0.0172, 0.3479, 0.0618], ["H", "2a", 0.043, 0.6599, 0.2168], ["H", "2a", 0.047, 0.1121, 0.2155], ["H", "2a", 0.0518, 0.56, 0.5768], ["H", "2a", 0.1313, 0.4545, 0.0203], ["H", "2a", 0.1809, 0.3054, 0.0237], ["H", "2a", 0.2043, 0.7202, 0.4007], ["H", "2a", 0.2248, 0.713, 0.2191], ["H", "2a", 0.2311, 0.1484, 0.7125], ["H", "2a", 0.2527, 0.8854, 0.6088], ["H", "2a", 0.3161, 0.4485, 0.5177], ["H", "2a", 0.3649, 0.0049, 0.9713], ["H", "2a", 0.3817, 0.1513, 0.3848], ["H", "2a", 0.4482, 0.3425, 0.6591], ["H", "2a", 0.449, 0.3653, 0.4691], ["H", "2a", 0.4882, 0.4611, 0.0903], ["O", "2a", 0.0454, 0.3904, 0.6902], ["O", "2a", 0.0881, 0.9189, 0.7153], ["O", "2a", 0.1952, 0.9509, 0.2641], ["O", "2a", 0.2317, 0.2687, 0.4435], ["O", "2a", 0.4088, 0.0972, 0.623], ["I", "2a", 0.3887, 0.6894, 0.9354]]}}, "values": {"formation_energy_eV_per_atom": -0.354, "energy_above_hull_meV_per_atom": 207, "cohesive_energy_eV_per_atom": 4.37, "band_gap_eV": 4.36, "gap_is_direct": false, "least_direct_gap_eV": 4.38, "density_g_per_cm3": 1.89, "volume_Å3_per_atom": 9.19, "magnetic_order": "none", "formation_energy_with_spin_orbit_eV_per_atom": -0.353, "band_gap_with_spin_orbit_eV": 4.26, "least_direct_gap_with_spin_orbit_eV": 4.28, "covalent_groups_of_non_metals_per_formula_unit": {"C10H17IO5": 1}, "dimensions_of_bonding": 0, "is_polar": true, "nearest_neighbours_Å": {"H–O": 0.98, "C–H": 1.09, "C–O": 1.41, "C–I": 2.15}, "neighbours": {"C1, C4, C6 and C8": "1 H at 1.09 to 1.10 Å, 1 O at 1.41 to 1.43 Å and 2 C at 1.50 to 1.53 Å", "C2": "2 O at 1.44 and 1.45 Å and 2 C at 1.51 Å", "C3 and C5": "3 H at 1.09 Å and 1 C at 1.51 Å", "C7": "1 H at 1.10 Å, 2 O at 1.41 Å and 1 C at 1.52 Å", "C9": "3 H at 1.09 Å and 1 O at 1.43 Å", "C10": "2 H at 1.09 Å (110° apart), 1 C at 1.50 Å and 1 I at 2.15 Å (C–C–I 113°)", "H1": "1 O at 0.98 Å, facing 1 O at 1.85 Å (O–H···O 158°)", "H2, H3, H4, H5, H6, H7, H8, H9, H10, H11, H12, H13, H14, H15, H16 and H17": "1 C at 1.09 to 1.10 Å", "O1, O3, O4 and O5": "2 C at 1.41 to 1.45 Å (107 to 114° apart)", "O2": "1 H at 0.98 Å and 1 C at 1.41 Å", "I": "1 C at 2.15 Å"}, "lowest_mixture_of_other_formulas": [{"formula": "(H3O)I·3H2O", "space_group": "P2_1", "share_of_atoms": 0.424, "formation_energy_eV_per_atom": -0.954, "structure_is_by_analogy": true}, {"formula": "C", "share_of_atoms": 0.258}, {"formula": "CH4", "space_group": "I-43m", "share_of_atoms": 0.227, "formation_energy_eV_per_atom": -0.258, "structure_is_from": "the Materials Project"}, {"formula": "H2O", "space_group": "R-3", "share_of_atoms": 0.091, "formation_energy_eV_per_atom": -1.067, "structure_is_from": "the Materials Project"}], "energy_above_that_mixture_meV_per_atom": 207}, "measured": ["Measured at 100 K: a = 8.312 Å, b = 10.391 Å, c = 8.313 Å and β = 118.64° (Acta Crystallographica E, 2013; COD 2238578). The relaxed volume is 3.8% smaller. In the measured cell, the relaxed fractional coordinates put every atom but H within 0.11 Å of its measured place, and every H within 0.25 Å. A measured place of H is often rough, above all where it was found with X-rays, which hardly see H and put it too near the atom that it is bonded to."], "notes_on_the_results": {"notes": ["DFT reaches this structure both by itself and after a learned potential has taken the relaxation's first steps. No distortion of lower symmetry was looked for, except any that an order of spins or orbitals brings, so the crystal may be unstable against one.", "The strongest bonds, judged by their lengths, form separate C₁₀H₁₇O₅I groups, and the shortest contact between those is H–O at 1.85 Å. Between atoms other than H it is O–O at 2.77 Å.", "No moments survive from a start with parallel spins.", "The band gap is indirect, from the zone-boundary point k = (0.5, 0, −0.5) to Γ. The least direct gap lies at the zone-boundary point k = (0.5, 0, −0.5). Here k is in the reciprocal axes of the conventional cell."]}, "run_times": {"relaxation_and_ground_state": ["The learned potential PET-MAD, first guess at the structure, which DFT may not use (66 atoms): 43 s on 4 vCPUs (AMD EPYC).", "r²SCAN+rVV10 single point, 3 runs (66 atoms): from 12 s to 37 s (both of those: 16 k-points, spin-polarised) on 16 vCPUs, summing to 64 s.", "r²SCAN+rVV10 relaxation, 3 runs (66 atoms): from 44 s (12 k-points, 11 steps) to 64 s (16 k-points, 12 steps) on 16 vCPUs, summing to 2.6 min.", "r²SCAN+rVV10 single point with band energies, 2 runs (66 atoms, 20 k-points): 29 s (bands at 68 k-points) and 36 s (bands at 29 k-points) on 16 vCPUs.", "r²SCAN+rVV10+SOC single point with band energies, 2 runs (66 atoms, 12 k-points): 25 s (bands at 12 k-points) and 72 s (with a search for the band edges over many further k-points) on 16 vCPUs.", "Together these used 1.7 vCPU-hours."]}}